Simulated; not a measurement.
{"property": "formation energy and charge levels of a defect in a 2D semiconductor or insulator", "host": "monolayer MoTe₂ (2H)", "formula": "MoTe2", "defect": "W on a site of Mo beside O on a site of Te", "symbol": "W_Mo–O_Te", "series": ["Atoms on a site of Mo, beside O on a site of Te, in monolayer MoTe₂, with what is put in changing", "Monolayers with W on the site of a cation beside O on the site of an anion, with the host changing"], "method": "Plane-wave PAW DFT in our DFT code, on a free-standing monolayer that repeats only in its plane, with no symmetry and no vibrations. r²SCAN+rVV10 made 61 rough relaxations in a cell of 36 sites at one k-point, from different sites, remade bonds, random moves and net spins, and from the lowest neutral shapes among 120 relaxations in a learned potential. The search had no starts from the learned potential PET-MAD. In 3,051 other cases its starts gave a neutral form over 0.1 eV (4% of a typical gap) below the other first starts' in 1.0%, and such a form of another defect in 2.4%. That test covered only neutral states. r²SCAN+rVV10 relaxed the lowest few at each charge in the main cell of 108 sites at Γ, and HSE06, which has no dispersion here, relaxed the lowest few of those, and each charge's shape at the next. r²SCAN+rVV10 also tried HSE06's lowest. rev-vdW-DF2 relaxed only r²SCAN+rVV10's lowest, or failing that HSE06's. Each of these three functionals has its own lattice, which is held. Forces were brought under 0.025 eV/Å. The charges from −2 to +2 were tried. The screened hybrid is a single point on HSE06's structure. It is r²SCAN with a share of exact exchange that follows the sheet's calculated screening, from 5% at short range to 100% at long range. Spin–orbit coupling is only in the values that name it, which are single points with any moment along the normal. Each listed charge's lowest state in the main cell was tested by our DFT code's search for lower electronic states. A charged cell is corrected to a lone defect by our own form of the dielectric-slab correction (after Komsa and others, Phys. Rev. X 4, 031044), with r²SCAN+rVV10's static polarisabilities and the far atoms' potentials.", "lab_check_and_known_error": "This kind missed its lab check for levels, sites and ionisation energies, and passed it for the type of doping. The levels were measured by tunnelling in Mo and W dichalcogenides on substrates, while these sheets are free, and are themselves uncertain by 0.1 to 0.35 eV. With spin–orbit shifts added, HSE06's one-electron levels missed 21 measured depths by 0.30 eV on average (14% of the gap, against a mark of 10%), mostly by being shallower, and ordered 87% of clearly different pairs rightly. Its charge transition levels missed 12 by 0.29 eV (15%), the screened hybrid's by 0.27 (14%), and both ordered only 55% rightly. HSE06 had the measured type of doping in 24 of 26 cases, and the site, shape or spin in 10 of 14, some of them measured on thicker crystals, and two hosts' ionisation energies missed by 3% on average. Before doubtful measurements were set aside those were 25 of 29, 10 of 15 and, for three hosts, 6%. No formation energy was checked against a measurement. In r²SCAN+rVV10, and mostly in Mo and W dichalcogenides, a cell about twice as large moved formation energies and levels by 0.02 eV on average (under 1% of the mean energy or gap), though a shallow carrier's can move by 0.2. In that functional VASP repeated 49 formation energies to 0.02 eV on average (0.7% of their mean size), and 99 levels to under 0.01 eV (0.3% of the gap). In 59 cases from across this kind, a search with three times the starts found an HSE06 state that was over 0.1 eV lower (4% of a typical gap) at 10 of 195 charges, by up to 0.85 eV, though at none in a Mo or W dichalcogenide.", "definitions": "A defect counts as named while its guests stay near their sites and no other atom leaves its own by most of a bond. Other defects of the same atoms, such as swaps, weren't searched in full. Charge transition levels are thermodynamic, between the lowest shapes and spins found at each charge, and include the weakly screened energy of charging a sheet in vacuum. Of the band gaps, only the screened hybrid's and G₀W₀'s have that energy too, so a level just beyond another method's edge (a negative depth) can be inside a free sheet's gap. The screened hybrid's depths can be a few tenths of an eV too large, as its gap is mostly wider than G₀W₀'s and lacks spin–orbit coupling. A substrate or a dielectric would narrow the gap, and make donors and acceptors shallower. A carrier spreads over the cell if its mean weight on the outer half of the atoms is over 60% of that on all. A charge that is only such a carrier isn't counted, and a method that doesn't hold a charge has no value for its levels. A defect that is positive at mid-gap acts as a donor, and one that is negative as an acceptor, while a neutral one may still be a deep trap. There two charges are given where a level lies within 0.1 eV, and a neutral defect's spread carrier counts as given up. The screening length is 2π times the in-plane polarisability. One-electron levels are Kohn–Sham eigenvalues above that method's valence band, aligned by the far atoms with no charge correction. They're among the ten bands on either side of the last filled one, less those that spread over the cell. Without spin or spin–orbit coupling each holds two electrons. HSE06's solid reservoirs have r²SCAN+rVV10's cells, which are scaled to its own minimum unless they hold layers, chains or molecules. In a limit that is rich in one of the host's elements, the monolayer sets the other's, and no further compound is considered. A method in which the monolayer is unstable against its elements has no such limits. Heights count from the bent sheet, and nearest atoms are in Å from the defect's middle, with z along the normal. Moments are Hirshfeld's. A small v is a vacancy.", "notes": ["W_Mo–O_Te(-1) has opposed moments in HSE06, which favours them, so it may be a broken-symmetry stand-in for the true spin state. Its largest moment is 0.9 μB there, and 0.7 in r²SCAN+rVV10.", "At the charge +2, r²SCAN+rVV10 didn't hold a further hole at the defect.", "At the charge +1, r²SCAN+rVV10 didn't hold a further hole at the defect.", "In HSE06 the level to the charge -2 lies well inside the conduction band, and isn't listed.", "In HSE06 and the screened hybrid the charge -1 is stable over less than 0.15 eV, which is within the method's error."], "host_values": {"lattice_constants_Å": {"HSE06": [3.512], "r²SCAN+rVV10": [3.54], "rev-vdW-DF2": [3.538]}, "bonds_in_HSE06_Å": {"Mo–Te": [2.7]}, "band_gap_eV": {"HSE06": 1.57, "screened hybrid": 1.9, "r²SCAN+rVV10": 1.17, "rev-vdW-DF2": 1.11, "r²SCAN+rVV10 with spin–orbit coupling": 1.04, "G₀W₀ from r²SCAN, on HSE06's structure": 1.67}, "valence_band_from_the_vacuum_eV": {"HSE06": -5.22, "screened hybrid": -5.4, "r²SCAN+rVV10": -5.08, "rev-vdW-DF2": -5.08, "r²SCAN+rVV10 with spin–orbit coupling": -4.95}, "static_screening_length_in_r²SCAN+rVV10_Å": 67.6, "carriers_trapped_by_the_perfect_sheet": {"about": "In the same cells and methods, the sheet with no defect was searched for a pair of holes or of electrons that traps itself, from joined atoms and broken bonds, and in HSE06 for a single carrier, from a few distortions. A positive depth means that they are lower trapped than in the band, and a negative one that the state is metastable. No barrier to trapping was calculated, and none of this was checked against a measurement.", "states": [{"carriers": "an electron", "structure_in_HSE06": "No bond is made or broken. The largest moment is 0.78 μB, on Mo.", "transition": "(0/-1)", "below_the_conduction_band_eV": {"HSE06": -0.06, "screened hybrid": 0.02}}, {"carriers": "two electrons", "structure_in_HSE06": "No bond is made or broken. The largest moment is 0.80 μB, on Mo.", "transition": "(0/-2)", "below_the_conduction_band_eV": {"HSE06": -0.33, "screened hybrid": -0.24}}]}, "formation_energy_eV_per_formula_unit": {"HSE06": -1.0, "r²SCAN+rVV10": -0.66, "rev-vdW-DF2": -0.53}}, "formation_energy_when_neutral_eV": {"from bcc W, O₂ gas, bcc Mo and solid Te (P3_121)": {"HSE06": -0.93, "r²SCAN+rVV10": -1.31, "rev-vdW-DF2": -1.49}, "on the two limits": "They are lower bounds, since a guest's own compounds with the host's elements may form first, which can raise them by several eV.", "Mo-rich, with W from bcc W and O from O₂ gas": {"HSE06": -1.43, "r²SCAN+rVV10": -1.64, "rev-vdW-DF2": -1.75}, "Te-rich, with W from bcc W and O from O₂ gas": {"HSE06": -1.93, "r²SCAN+rVV10": -1.97, "rev-vdW-DF2": -2.02}}, "energy_to_part_it_into_its_two_neutral_defects_eV": {"HSE06": 0.13, "r²SCAN+rVV10": 0.12, "rev-vdW-DF2": 0.11}, "charge_with_the_Fermi_level_at_mid_gap": {"HSE06": "0", "screened hybrid": "0", "r²SCAN+rVV10": "0", "rev-vdW-DF2": "0"}, "charges_stable_within_the_gap": {"HSE06": [0, -1], "screened hybrid": [0, -1]}, "charge_transition_levels": [{"transition": "(0/-1)", "from_the_vacuum_eV": {"HSE06": -3.76, "screened hybrid": -3.66, "r²SCAN+rVV10": -3.73, "r²SCAN+rVV10 with spin–orbit coupling": -3.72}, "above_the_valence_band_eV": {"HSE06": 1.46, "screened hybrid": 1.74, "r²SCAN+rVV10": 1.34, "r²SCAN+rVV10 with spin–orbit coupling": 1.22}, "below_the_conduction_band_eV": {"HSE06": 0.11, "screened hybrid": 0.17, "r²SCAN+rVV10": -0.17, "r²SCAN+rVV10 with spin–orbit coupling": -0.19}, "notes_on_the_results": {"caution": ["In HSE06 and the screened hybrid the perfect sheet's own level for trapped electrons is deeper than this one or within 0.2 eV of it, so in this step the defect holds them little better, if at all."]}}], "agreement_of_the_methods": "HSE06, r²SCAN+rVV10 and rev-vdW-DF2 agree on the sign of the formation energy from the elements, and span 0.56 eV, or 38% of the largest. HSE06, screened hybrid, r²SCAN+rVV10 and rev-vdW-DF2 agree on its charge at mid-gap. From the vacuum, the 3 functionals' (0/-1) levels span 0.10 eV, or 6% of HSE06's gap.", "states": [{"charge": 0, "method": "HSE06", "net_spin_μB": 0, "structure": "One W lies 0.06 Å along the normal and 0.23 Å sideways from a site of Mo, with 1 O at 2.01 Å, 5 Te at 2.72 (×3) and 2.74 (×2) Å and 6 Mo at 3.13 (×2), 3.50 (×2) and 3.69 (×2) Å. One O lies 0.90 Å inwards from a site of Te, with 1 W at 2.01 Å and 2 Mo at 2.07 Å. The two sites are 2.71 Å apart. The W and the O are 2.01 Å apart.", "Bader_charges_e": ["W +1.05", "O -1.15"], "one_electron_levels_in_the_gap_eV": {"HSE06": [], "r²SCAN+rVV10 with spin–orbit coupling": []}, "nearest_atoms": ["W 0.00 -0.89 -0.15", "O 0.00 0.89 0.79", "Mo -1.58 1.82 -0.16", "Mo 1.58 1.82 -0.16", "Te -1.68 -2.02 1.69", "Te 1.68 -2.02 1.69", "Te 1.73 -2.12 -1.85", "Te -1.73 -2.12 -1.85", "Te 0.00 0.92 -2.19", "Te -1.70 3.82 1.69", "Te 1.70 3.82 1.69", "Te -3.38 0.93 1.69", "Te 3.38 0.93 1.69", "Mo 1.72 -4.14 -0.03", "Mo -1.72 -4.14 -0.03", "Mo 3.50 -1.09 -0.07", "Mo -3.50 -1.09 -0.07", "Mo 0.00 4.94 -0.07"]}, {"charge": -1, "method": "HSE06", "net_spin_μB": 1, "structure": "One W lies 0.07 Å along the normal and 0.20 Å sideways from a site of Mo, with 1 O at 2.00 Å, 5 Te at 2.71 and 2.74 (×4) Å and 6 Mo at 3.07, 3.14, 3.48, 3.54 and 3.66 (×2) Å. One O lies 0.87 Å inwards and 0.14 Å sideways from a site of Te, with 1 W at 2.00 Å and 2 Mo at 2.06 Å. The two sites are 2.71 Å apart. Of the host's atoms, these have drawn together: Mo–Mo from 3.51 to 3.08 Å. The W and the O are 2.01 Å apart.", "largest_moments_μB": ["Mo 0.90", "Mo 0.76", "Mo -0.55", "Mo -0.12", "Mo 0.08", "Mo -0.08", "Mo -0.08"], "Bader_charges_e": ["W +1.04", "O -1.15"], "one_electron_levels_in_the_gap_eV": {"HSE06": ["0.58: up, filled, 72% on Mo, 25% on Te"], "r²SCAN+rVV10 with spin–orbit coupling": ["0.73: filled"]}, "charge_correction_eV": 0.65, "nearest_atoms": ["W 0.03 -0.88 -0.16", "O -0.03 0.88 0.81", "Mo 1.52 1.81 -0.18", "Mo -1.57 1.83 -0.18", "Te 1.74 -1.96 1.69", "Te -1.63 -1.99 1.69", "Te -1.68 -2.11 -1.86", "Te 1.80 -2.07 -1.85", "Te 0.01 0.93 -2.22", "Te -1.62 3.85 1.68", "Te 1.81 3.87 1.65", "Te 3.47 1.02 1.63", "Te -3.33 0.96 1.70", "Mo 1.80 -4.09 -0.03", "Mo -3.44 -1.06 -0.08", "Mo 3.57 -1.06 -0.08", "Mo -1.66 -4.11 -0.03"]}], "lowest_neutral_shapes_of_the_search": [{"method": "r²SCAN+rVV10, roughly, in the small cell", "above_the_lowest_eV": 0.0, "net_spin_μB": 0, "structure": "One W lies 0.23 Å sideways from a site of Mo, with 1 O at 2.02 Å, 5 Te at 2.73 (×3) and 2.75 (×2) Å and 6 Mo at 3.15, 3.17, 3.52, 3.56 and 3.73 (×2) Å. One O lies 0.88 Å inwards from a site of Te, with 1 W at 2.02 Å and 2 Mo at 2.08 Å. The two sites are 2.71 Å apart. The W and the O are 2.01 Å apart."}, {"method": "r²SCAN+rVV10, roughly, in the small cell", "above_the_lowest_eV": 2.48, "net_spin_μB": 2, "structure": "One Mo lies in the sheet's middle plane, in a hollow, with 2 Mo at 2.60 and 2.62 Å and 6 Te at 2.68 (×4) and 2.88 (×2) Å. One W lies 0.31 Å sideways from a site of Mo, with 1 O at 1.87 Å, 5 Te at 2.71 (×2), 2.77 and 2.79 (×2) Å and 3 Mo at 3.07, 3.35 and 3.61 Å. One O lies 0.92 Å inwards and 0.38 Å sideways from a site of Te, with 1 W at 1.87 Å and 1 Mo at 2.02 Å. A site of Mo is empty, and around it Te–Te is 3.63, 3.65, 3.75 (×2), 3.79 and 3.81 Å, against 3.54 and 3.59 Å in the perfect sheet. The W and the O are 1.88 Å apart."}], "run_times": ["r²SCAN+rVV10 single point in our DFT code (36 atoms): 14 s on 4 vCPUs (AMD EPYC).", "r²SCAN+rVV10 rough relaxations of the search, up to eight in turn, in our DFT code, 15 runs (36 atoms): 74 to 2,185 s each on 4 vCPUs (AMD EPYC 9755).", "relaxations with a learned potential, and not DFT (36 atoms): 4 s on one shared H100.", "r²SCAN+rVV10 single point in our DFT code, 5 runs (108 atoms): 46 to 351 s each on 16 vCPUs (AMD EPYC, AMD EPYC 9755).", "r²SCAN+rVV10 relaxation in our DFT code, 5 runs (108 atoms): 201 to 998 s each on 16 vCPUs (AMD EPYC 9755).", "HSE06 single point in our DFT code (108 atoms): 408 s on 16 vCPUs (AMD EPYC).", "HSE06 relaxation in our DFT code, 5 runs (108 atoms): 16 to 72 s each on one H100.", "HSE06 search for a lower electronic state in our DFT code, 3 runs (108 atoms): 89 to 402 s each on one H100.", "r²SCAN+rVV10 search for a lower electronic state in our DFT code, 3 runs (108 atoms): 1,090 to 1,224 s each on 16 vCPUs (AMD EPYC 9755).", "screened hybrid single point in our DFT code (108 atoms): 43 s on one H200.", "screened hybrid single point with a search for a lower electronic state in our DFT code, 3 runs (108 atoms): 60 to 232 s each on one H100.", "rev-vdW-DF2 single point in our DFT code (108 atoms): 52 s on 16 vCPUs (AMD EPYC).", "rev-vdW-DF2 relaxation with a search for a lower electronic state in our DFT code, 3 runs (108 atoms): 163 to 1,275 s each on 16 vCPUs (AMD EPYC 9755, AMD EPYC 9845).", "r²SCAN+rVV10 spin–orbit single point in our DFT code (108 atoms): 17 s on one H100.", "r²SCAN+rVV10 spin–orbit single point with a search for a lower electronic state in our DFT code, 3 runs (108 atoms): 28 to 95 s each on one H100."]}